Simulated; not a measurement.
{"formula": "Y2O2Te", "space_group": "I4/mmm", "property": "self-trapping of a carrier as a small polaron", "of": {"carrier": "hole"}, "method": {"name": "r²SCAN supercell at one k-point, searched from several distortions in PBEsol, with the carrier's self-interaction avoided by taking its energy from an orbital of the distorted, neutral cell and its forces from a run with a twentieth of it", "program": "VASP 6.6.1, with our DFT code for the permittivities", "known_error": "In 34 cases in oxides and halides, of which only three were free holes, it agreed with measurement on whether a carrier traps itself."}, "notes": ["A starting distortion around a single atom was calculated for Te and O, and for no other element.", "The values leave out spin–orbit coupling.", "The remaining notes are on the crystal's structure and ground state.", "The gap in r²SCAN is typically 20 to 30% too narrow, by our tests."], "structure": {"cell": {"a": 3.924, "c": 12.464}, "sites": [["Y", "4e", 0, 0, 0.3367], ["O", "4d", 0, 0.5, 0.25], ["Te", "2a", 0, 0, 0]], "relaxed_in": "r²SCAN", "starting_structure": "a calculated one from the Materials Project"}, "values": {"trapping_energy_eV": 0.0}, "ground_state": {"method": "r²SCAN", "program": "our DFT code", "energy_above_hull_meV_per_atom": 0, "magnetic_order": "none"}, "notes_on_the_results": {"notes": ["The supercell has 60 atoms, and its images lie 11.1 Å apart. In that cell, at one mean-value k-point, away from Γ, VASP relaxed four starting distortions with PBEsol, in which none bound the hole, and then the likeliest of them with r²SCAN. In r²SCAN, at that k-point, the undistorted cell's highest filled orbital is 83% on Te and 12% on Y, counting only what lies within spheres about the atoms.", "No self-trapped hole was found. From the likeliest starting structure it spread too far to count as localised in both functionals, even when the forces that it exerts on the atoms were artificially increased. So the trapping energy is given as 0. A large polaron, wider than the cell, isn't ruled out."]}, "run_times": {"this_property": ["Our DFT code, r²SCAN single point (5 atoms, 100 k-points): 4 s on 4 vCPUs (AMD EPYC).", "Our DFT code, r²SCAN DFPT Γ-point phonons, permittivity and Born charges with their ground state (5 atoms, 147 k-points, further k-points of its own for the field's response): 34 s on 4 vCPUs (AMD EPYC).", "pydefect, finite-size charge corrections: 3 s on 4 vCPUs (AMD EPYC)."]}}